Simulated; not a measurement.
{"formula": "Te3Se", "space_group": "P4/mmm", "property": "relaxed structure and formation energy", "method": {"name": "r²SCAN+rVV10", "program": "dft"}, "notes": ["A learned potential took the relaxation's first steps, and DFT finished it. No distortion of lower symmetry was looked for, except any that an order of spins or orbitals brings, so the crystal may be unstable against one.", "The values with spin–orbit coupling rest on a further run, with no atom moved. All the others leave it out.", "The hull is built from a list of measured and predicted phases of these elements, in the same method. Most of those were relaxed by a learned potential and then loosely by DFT, which in a few left the potential's cell as it was.", "The states at the Fermi level are averaged over about 0.1 eV.", "A label such as Te1 counts that element's sites, in the structure's order.", "The formation energy is relative to trigonal Te and trigonal Se."], "structure": {"cell": {"a": 4.363, "c": 6.178}, "sites": [["Te", "1a", 0, 0, 0], ["Te", "1b", 0, 0, 0.5], ["Te", "1c", 0.5, 0.5, 0], ["Se", "1d", 0.5, 0.5, 0.5]], "relaxed_in": "r²SCAN+rVV10", "before_relaxation": {"source": "a calculated one from the Alexandria database", "space_group": "P4/mmm", "cell": {"a": 4.426, "c": 6.164}, "sites": [["Te", "1a", 0, 0, 0], ["Te", "1b", 0, 0, 0.5], ["Te", "1c", 0.5, 0.5, 0], ["Se", "1d", 0.5, 0.5, 0.5]]}}, "values": {"formation_energy_eV_per_atom": 0.113, "energy_above_hull_meV_per_atom": 128, "cohesive_energy_eV_per_atom": 2.44, "band_gap_eV": 0.0, "states_at_fermi_level_per_eV_per_atom": 0.52, "unenhanced_sommerfeld_coefficient_mJ_per_K2_per_mol_of_atoms": 1.23, "density_g_per_cm3": 6.52, "volume_Å3_per_atom": 29.4, "magnetic_order": "none", "formation_energy_with_spin_orbit_eV_per_atom": 0.106, "band_gap_with_spin_orbit_eV": 0.0, "states_at_fermi_level_with_spin_orbit_per_eV_per_atom": 0.53, "dimensions_of_bonding": 3, "is_polar": false, "nearest_neighbours_Å": {"Te–Se": 3.09, "Te–Te": 3.09}, "neighbours": {"Te1": "6 Te at 3.09 Å", "Te2": "4 Se at 3.09 Å and 2 Te at 3.09 Å", "Te3": "4 Te at 3.09 Å and 2 Se at 3.09 Å", "Se": "6 Te at 3.09 Å"}, "lowest_mixture_of_other_formulas": [{"formula": "Te2Se", "space_group": "C2", "share_of_atoms": 0.75, "formation_energy_eV_per_atom": -0.019, "structure_is_from": "our own calculations"}, {"formula": "Te", "share_of_atoms": 0.25}], "energy_above_that_mixture_meV_per_atom": 128}, "notes_on_the_results": {"notes": ["Another structure of this formula, one from the Materials Project in space group P6_3/mmc, lies 120 meV per atom above the crystal.", "No moments survive from a start with parallel spins."], "on_the_method": {"known_error": "On compounds with a large volume per atom in our tests, it missed measured formation enthalpies by 0.06 eV per atom and volumes by 1.7% on average. Its competing phases and elements may have used any of our builds. Put on one zero, their energies agreed within 0.13 meV per atom in nine of ten, but about one magnetic run in fifty ended in another state."}}, "run_times": {"relaxation_and_ground_state": ["The learned potential PET-MAD, first guess at the structure, which DFT may not use (4 atoms): 17 s on 4 vCPUs (AMD EPYC).", "r²SCAN+rVV10 single point, 3 runs (4 atoms): from 7 s (256 k-points, light settings) to 11 s (256 k-points, spin-polarised, light settings) on 4 vCPUs (AMD EPYC), summing to 28 s.", "r²SCAN+rVV10 relaxation (4 atoms, 288 k-points, 6 steps): 15 s on 4 vCPUs (AMD EPYC).", "r²SCAN+rVV10 relaxation (4 atoms, 1,792 k-points, 5 steps): 12 s on 16 vCPUs (AMD EPYC).", "r²SCAN+rVV10 single point with band energies (4 atoms, 392 k-points, bands at 186 k-points): 11 s on 4 vCPUs (AMD EPYC).", "r²SCAN+rVV10 single point with density of states (4 atoms, 1,372 k-points): 25 s on 4 vCPUs (AMD EPYC).", "r²SCAN+rVV10+SOC single point with density of states (4 atoms, 1,372 k-points): 32 s on 16 vCPUs (AMD EPYC).", "Together these used 18 vCPU-minutes."]}}